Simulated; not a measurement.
{"formula": "Ca2AlWO6", "space_group": "P2_1/c", "property": "electric field gradients and quadrupole couplings", "method": {"name": "r²SCAN+U (U = 3 eV on W)", "program": "dft", "known_error": "In our tests on 74 crystals, none a known magnet or with a U, 83 quadrupole couplings lay typically 10% from the measured ones, but small ones can be far off, and in four salts with nearly degenerate d orbitals Fe's Mössbauer splittings were mostly 1.6 to 3 times too large."}, "notes": ["The gradients are for atoms at rest. Vzz is the tensor's principal value of largest size. A coupling is the size of eQVzz/h, for the isotope's tabulated quadrupole moment Q (Stone, IAEA, INDC(NDS)-0833, 2021). A site's number counts its element's sites in the structure's order.", "Spin–orbit coupling is left out, which can move the gradients at and beside W. In our tests it moved some heavy elements' by next to nothing, and Bi's in Bi₂Se₃ by over half.", "We haven't compared a gradient at W with measurement, so the known error doesn't cover it.", "The gradients are those of the magnetic state, whose order, uneven filling of the orbitals or slight distortion can give a site a gradient or an asymmetry that the structure's symmetry forbids. Where it makes a site's atoms differ, the largest is given. An NQR line leaves out the hyperfine field of that order, which would split it.", "The remaining notes are on the crystal's structure and ground state.", "The gap in r²SCAN+U may be too narrow, but a U on Mo or W can also open a gap in a crystal that is really a metal.", "The magnetic orders were compared without spin–orbit coupling, which is strong on W, and can change which is lowest.", "r²SCAN+U can choose the wrong magnetic order, or give one to a crystal that really has none.", "A U can give moments to a compound with one d electron that really has none, as it does the metal SrVO₃, and VO₂, whose ions really pair."], "caution": "Some of these results are doubtful; see the notes after them.", "values": {"sites": {"Ca": {"Vzz_1e21_V_per_m2": -2.34, "asymmetry": 0.5, "isotope": "43Ca", "quadrupole_coupling_size_MHz": 2.31, "highest_NQR_line_MHz": 0.481}, "Al": {"Vzz_1e21_V_per_m2": 1.63, "asymmetry": 0.19, "Vzz_axis": "towards a neighbouring O", "isotope": "27Al", "quadrupole_coupling_size_MHz": 5.77, "highest_NQR_line_MHz": 1.72}, "W": {"Vzz_1e21_V_per_m2": 11.3, "asymmetry": 0.19}, "O1": {"Vzz_1e21_V_per_m2": 2.09, "asymmetry": 0.74, "isotope": "17O", "quadrupole_coupling_size_MHz": 1.3, "highest_NQR_line_MHz": 0.358}, "O2": {"Vzz_1e21_V_per_m2": 4.45, "asymmetry": 0.83, "isotope": "17O", "quadrupole_coupling_size_MHz": 2.75, "highest_NQR_line_MHz": 0.749}, "O3": {"Vzz_1e21_V_per_m2": 4.65, "asymmetry": 0.59, "isotope": "17O", "quadrupole_coupling_size_MHz": 2.88, "highest_NQR_line_MHz": 0.815}}}, "structure": {"cell": {"a": 5.32, "b": 5.406, "c": 9.332, "beta": 125.11}, "sites": [["Ca", "4e", 0.2464, 0.0393, 0.7516], ["Al", "2a", 0, 0, 0], ["W", "2d", 0.5, 0, 0.5], ["O", "4e", 0.1784, 0.2089, 0.4655], ["O", "4e", 0.2433, 0.7024, 0.4607], ["O", "4e", 0.3151, 0.0175, 0.243]], "relaxed_in": "r²SCAN+U (U = 3 eV on W)", "starting_structure": "a calculated one from the Alexandria database"}, "ground_state": {"method": "r²SCAN+U", "program": "dft", "energy_above_hull_meV_per_atom": 26, "magnetic_order": "ferromagnetic"}, "notes_on_the_results": {"notes": ["By Löwdin's projections, Al's p orbital along the axis of Vzz holds 0.45 electrons, and the two across it 0.46 each on average. These counts move charge from anions to cations, so they compare only between sites with like neighbours, and to about 0.03 electron. In our tests an imbalance of under 0.2 electron followed the gradient poorly.", "Where the asymmetry is near 1, Vzz's sign and axis say little.", "The remaining notes are on the crystal's structure and ground state.", "The lowest calculated mixture of competing phases rests on the fitted energy of W, with which that metal's compounds are usually off by 0.1 eV for each of its atoms, and seldom by over 0.3. Alloys and other metal-rich compounds of W are left out in r²SCAN+U, and one of them might lower the mixture.", "The electrons with a U may settle in several states, and this is the lowest that a search found in this cell."]}, "run_times": {"this_property": ["r²SCAN+U single point with electric field gradients (20 atoms, 192 k-points, spin-polarised): 29 s on 16 vCPUs (AMD EPYC).", "r²SCAN+U single point (20 atoms, 192 k-points, spin-polarised): 42 s on 16 vCPUs (AMD EPYC).", "Together these used 19 vCPU-minutes."]}}